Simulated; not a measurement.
{"formula": "Cr3B4", "space_group": "Immm", "property": "surface energy and work function", "of": {"face": "(0 0 1)", "termination": "Cr, with B at 0.57 Å beneath it as cut"}, "method": {"name": "r²SCAN on a slab", "program": "dft", "known_error": "In our r²SCAN tests on four faces of Fe and Ni, work functions were 0.25 to 1.0 eV too low, and Fe's mean surface energy matched measurement; other magnets' are untested."}, "notes": ["The slab was started in the crystal's magnetic order, and no other was tried at the face.", "The surface stress is rough: in our test on one face of a metal, it went from 0.8 to 1.9 N/m with the mesh and the thickness.", "The moments are sizes, for each element's outermost atoms, however deep those lie. Each is within a sphere whose radius is about 0.4 of its atom's shortest bond, so a change in that bond at the face changes the value by that alone.", "The cut breaks 44.8 Cr–Cr (2.67 to 2.71 Å) and 22.4 Cr–B (2.24 Å) bonds per nm², for the two new faces together.", "The slab is bare and stoichiometric. A learned potential (PET-OMat) chose its cut and starting positions, from which r²SCAN relaxed it. A reconstruction may have been missed, and no other thickness was tried.", "The remaining notes are on the crystal's structure and ground state.", "r²SCAN puts the magnetic metals Cr, Fe and Co too low in energy beside many of their compounds, so one that has been made can seem unstable, most of all where that element is among its competing phases.", "r²SCAN can give a metal moments that are too large, or that the real one lacks, and can choose the wrong order."], "caution": "The crystal's structure or ground state is in some doubt; see the notes after the results.", "structure": {"cell": {"a": 2.913, "b": 3.066, "c": 12.849}, "sites": [["Cr", "2a", 0, 0, 0], ["Cr", "4j", 0.5, 0, 0.1853], ["B", "4i", 0, 0, 0.4337], ["B", "4j", 0.5, 0, 0.3592]], "relaxed_in": "r²SCAN", "starting_structure": "a measured one from the Crystallography Open Database", "slab": {"atoms": 28, "thickness_A": 12.8, "surface_cell": {"a": 3.07, "b": 5.83, "gamma": 90.0}}}, "values": {"surface_energy_J_per_m2": 2.53, "work_function_eV": 4.29, "tensile_surface_stress_averaged_over_directions_N_per_m": 0.7, "outer_atoms_move_out_from_slab_middle_A": {"Cr": 0.03}, "moment_within_spheres_of_topmost_atoms_μB": {"Cr": 2.59}, "their_moment_within_spheres_in_the_crystal_μB": {"Cr": 1.48}}, "measured": ["Measured on Cr3B4 (Immm): work function 3.12 eV (extrapolated to 0 K from linear high-temperature dependence).", "Measured on Cr3B4 (Immm): work function 3.14 eV (298 K)."], "ground_state": {"method": "r²SCAN", "program": "dft", "energy_above_hull_meV_per_atom": 11, "magnetic_order": "antiferromagnetic"}, "notes_on_the_results": {"notes": ["The remaining notes are on the crystal's structure and ground state.", "In its magnetic order, a distortion strains the crystal by up to 0.5%, which is averaged out in the structure that is given."]}, "run_times": {"this_property": ["The learned potential PET-OMat, screening and relaxations of candidate slabs, 4 runs: from 32 s (at most 96 atoms, 1 face) to 1.9 min (at most 96 atoms, 11 faces) on 16 vCPUs, summing to 4.5 min.", "r²SCAN relaxation in a fixed cell, 4 runs (spin-polarised, cell with vacuum): from 8.4 min (28 atoms, 84 k-points, 6 steps) to 36 min (56 atoms, 42 k-points, 5 steps) on 16 vCPUs, summing to 1.8 h.", "r²SCAN single point, 7 runs (spin-polarised): from 3.0 min (28 atoms, 180 k-points, cell with vacuum) to 32 min (56 atoms, 90 k-points, cell with vacuum) on 16 vCPUs, summing to 97 min.", "Together these used 56 vCPU-hours.", "These runs were for 4 cuts of its faces together."]}}